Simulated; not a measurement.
{"formula": "Ba2Co(AsO4)2", "space_group": "P-1", "property": "refractive index and optical absorption", "method": {"name": "r²SCAN+U by independent particles, moved to HSE06's gap, without excitons, local fields, phonons or spin–orbit coupling", "program": "dft", "known_error": "We have no test on magnets, and in our tests on 54 other crystals with direct gaps over 1.2 eV, it missed the refractive index measured below the gap by 3% on average."}, "notes": ["In a magnet one shift for all transitions is crude, and those within an ion's own shell, which colour many such crystals, are missing.", "The onsets share the error of HSE06's gap. In our tests on 44 magnetic insulators of 3d metals, HSE06 missed the measured gap, mostly an edge of absorption, by 0.7 eV on average, and was usually too wide.", "The remaining notes are on the crystal's structure and ground state.", "In our tests on oxides, the gap in r²SCAN with a U missed measured ones by 0.5 eV on average, and was about as often too wide as too narrow.", "r²SCAN+U can choose the wrong magnetic order, or give one to a crystal that really has none."], "caution": "Some of these results are doubtful; see the notes after them.", "structure": {"cell": {"a": 4.861, "b": 5.601, "c": 7.959, "alpha": 92.07, "beta": 85.92, "gamma": 82.98}, "sites": [["Ba", "2i", 0.2026, 0.3933, 0.7264], ["Co", "1a", 0, 0, 0], ["As", "2i", 0.3593, 0.1503, 0.2229], ["O", "2i", 0.2038, 0.2891, 0.0597], ["O", "2i", 0.2548, 0.8726, 0.2163], ["O", "2i", 0.2625, 0.3307, 0.3955], ["O", "2i", 0.2888, 0.8769, 0.8018]], "relaxed_in": "r²SCAN+U (U = 2.3 eV on Co)", "starting_structure": "a calculated one from the Open Quantum Materials Database"}, "values": {"refractive_index_at_long_wavelengths": 1.73, "electronic_permittivity": 3.0, "refractive_index_at_589_nm": 1.75, "refractive_index_at_589_nm_by_polarisation": {"at 41° from c": 1.73, "at 35° from a": 1.76, "at 50° from c": 1.78}, "birefringence_at_long_wavelengths": 0.045, "birefringence_at_589_nm": 0.048, "abbe_number": 48, "onset_of_direct_absorption_at_1_per_μm_eV": 5.63, "onset_above_band_gap_eV": 0.93, "onset_of_direct_absorption_at_10_per_μm_eV": 6.53, "direct_absorption_at_589_nm_per_μm": 0, "efficiency_of_an_ideal_solar_cell_0.5_μm_thick_by_direct_absorption_percent": 0.0}, "ground_state": {"method": "r²SCAN+U", "program": "dft", "energy_above_hull_meV_per_atom": 37, "magnetic_order": "antiferromagnetic"}, "notes_on_the_results": {"notes": ["Every transition is moved up by 1.03 eV, which makes the least direct gap 4.73 eV, as in HSE06. The band gap in HSE06 is 4.70 eV, and without phonons nothing is absorbed between the two.", "The transition across r²SCAN+U's least direct gap is forbidden or nearly so: its Kane energy 2|p|²/m is under 0.01 eV. The first transition at that point whose mean Kane energy is 1 eV or more lies 1.30 eV higher.", "Direct absorption that is under 1 per μm, but can still matter in a thick piece, begins at the least direct gap of 4.73 eV.", "Some polarisation reaches 1 per μm at 4.78 eV, but from 4.85 to 5.25 eV none does, and only at 5.88 eV do they all. The first polarisation lies nearly perpendicular to the bc plane and the last at 43° from b, 74° apart. In between, the strongest absorption falls back to 0.02 per μm, at 4.98 eV.", "Up to 12 eV, the mean ε₂, smoothed, has peaks of 2.7 at 8.3 eV and 3.1 at 9.5 eV.", "A weaker band lies below the main absorption, and the onset at 1 per μm may be either's.", "The remaining notes are on the crystal's structure and ground state.", "The crystal's relaxation moved far from the starting structure."]}, "run_times": {"this_property": ["HSE06 single point with band energies (26 atoms, 12 k-points, bands at 5 k-points, spin-polarised): 96 s on 16 vCPUs (AMD EPYC).", "r²SCAN+U single point with independent-particle optics, 2 runs (26 atoms, 96 k-points, spin-polarised): 1.8 min (1 k-point for the optics, 79 empty bands) and 68 min (117 empty bands) on 16 vCPUs (AMD EPYC).", "Together these used 19 vCPU-hours."]}}